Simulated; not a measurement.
{"formula": "YPtAsO", "space_group": "P4/nmm", "property": "relaxed structure and formation energy", "method": {"name": "r²SCAN", "program": "our DFT code", "known_error": "On compounds other than oxides and halides in our tests, it missed measured formation enthalpies by 0.06 eV per atom and volumes by 1.6% on average. Its competing phases and elements may have used any of our builds. Put on one zero, their energies agreed within 0.13 meV per atom in nine of ten, but about one magnetic run in fifty ended in another state."}, "notes": ["The values with spin–orbit coupling rest on a further run, with no atom moved. All the others leave it out. In our tests on six compounds, our DFT code and VASP differed by 0.01 eV per atom on average in the coupling's effect on the formation energy.", "The hull is built from a list of measured and predicted phases of these elements, in the same method. Most of those were relaxed by a learned potential and then loosely by DFT, which in a few left the potential's cell as it was.", "In our tests the cohesive energies of 22 transition metals missed by 0.4 eV per atom on average, and a compound carries its elements' errors in proportion.", "The states at the Fermi level are averaged over about 0.1 eV.", "Our list of phases has no other structure of this formula, so none was compared."], "values": {"formation_energy_eV_per_atom": -1.949, "energy_above_hull_meV_per_atom": 190, "cohesive_energy_eV_per_atom": 5.83, "band_gap_eV": 0.0, "states_at_fermi_level_per_eV_per_atom": 0.37, "unenhanced_sommerfeld_coefficient_mJ_per_K2_per_mol_of_atoms": 0.88, "density_g_per_cm3": 9.22, "volume_Å3_per_atom": 16.88, "magnetic_order": "none", "formation_energy_with_spin_orbit_eV_per_atom": -1.939, "band_gap_with_spin_orbit_eV": 0.0, "states_at_fermi_level_with_spin_orbit_per_eV_per_atom": 0.36, "dimensions_of_bonding": 3, "is_polar": false, "nearest_neighbours_Å": {"Y–O": 2.29, "Pt–As": 2.49}, "neighbours": {"Y": "4 O at 2.29 Å and 4 As at 3.32 Å [1 more As at 3.56 Å]", "Pt": "4 As at 2.49 Å and 4 Pt at 2.92 Å [PtAs₄ tetrahedron]", "As": "4 Pt at 2.49 Å and 4 Y at 3.32 Å", "O": "4 Y at 2.29 Å"}, "shortest_distances_of_other_pairs_Å": {"Y–Y": 3.53, "Y–Pt": 3.61}, "lowest_mixture_of_other_formulas": [{"formula": "Y2O3", "space_group": "Ia-3", "share_of_atoms": 0.417, "formation_energy_eV_per_atom": -3.871, "structure_is_from": "the Materials Project"}, {"formula": "PtAs2", "space_group": "Pa-3", "share_of_atoms": 0.3, "formation_energy_eV_per_atom": -0.592, "structure_is_from": "the Materials Project"}, {"formula": "YPtAs", "space_group": "P6_3/mmc", "share_of_atoms": 0.15, "formation_energy_eV_per_atom": -1.38, "structure_is_from": "the Materials Project"}, {"formula": "YPt3", "space_group": "Pm-3m", "share_of_atoms": 0.133, "formation_energy_eV_per_atom": -1.057, "structure_is_from": "the Materials Project"}], "energy_above_that_mixture_meV_per_atom": 190}, "structure": {"origin_choice": 2, "cell": {"a": 4.128, "c": 7.922}, "sites": [["Y", "2c", 0.25, 0.25, 0.3744], ["Pt", "2a", 0.75, 0.25, 0], ["As", "2c", 0.25, 0.25, 0.824], ["O", "2b", 0.75, 0.25, 0.5]], "relaxed_in": "r²SCAN", "before_relaxation": {"source": "a guess, made by putting other elements into a known structure and scaling its cell", "space_group": "P4/nmm", "origin_choice": 2, "cell": {"a": 4.123, "c": 7.943}, "sites": [["Y", "2c", 0.25, 0.25, 0.3529], ["Pt", "2a", 0.75, 0.25, 0], ["As", "2c", 0.25, 0.25, 0.8724], ["O", "2b", 0.75, 0.25, 0.5]]}}, "notes_on_the_results": {"notes": ["DFT reaches this structure both by itself and after a learned potential has taken the relaxation's first steps. No distortion of lower symmetry was looked for, except any that an order of spins or orbitals brings, so the crystal may be unstable against one.", "Through its 4 As and 4 O, Y shares faces with 4 Y, edges with 4 Y and 4 Pt, and corners with 4 Y and 8 Pt. Through its 4 As, Pt shares edges with 4 Y and 4 Pt, and corners with 8 Y and 4 Pt (Pt–As–Pt 112°).", "The formation energy is relative to hcp Y (ferromagnetic in r²SCAN, unlike the real metal; the moments lower that metal by about 40 meV per Y atom), fcc Pt, black As (not its usual form) and O₂ molecules.", "No lower state came from starting with parallel or opposed spins."]}, "run_times": {"relaxation_and_ground_state": ["The learned potential PET-MAD, first guess at the structure, which DFT may not use (8 atoms): 12 s on 4 vCPUs (AMD EPYC).", "Our DFT code, r²SCAN single point, 12 runs: from 6 s (8 atoms, 216 k-points, light settings) to 28 s (16 atoms, 144 k-points, spin-polarised, light settings) on 4 vCPUs (AMD EPYC), summing to 2.6 min.", "Our DFT code, r²SCAN single point, 2 runs (16 atoms, spin-polarised, light settings): 12 s (147 k-points) and 19 s (144 k-points) on 16 vCPUs (AMD EPYC).", "Our DFT code, r²SCAN relaxation, 2 runs (8 atoms, 6 steps): 10 s (100 k-points) and 14 s (294 k-points) on 4 vCPUs (AMD EPYC).", "Our DFT code, r²SCAN relaxation (8 atoms, 648 k-points, 6 steps): 11 s on 16 vCPUs (AMD EPYC).", "Our DFT code, r²SCAN single point with band energies (8 atoms, 384 k-points, bands at 165 k-points): 20 s on 4 vCPUs (AMD EPYC).", "Our DFT code, r²SCAN single point with density of states (8 atoms, 128 k-points, 1,024-point k-mesh for the density of states): 15 s on 4 vCPUs (AMD EPYC).", "Our DFT code, r²SCAN+SOC single point with density of states (8 atoms, 128 k-points, 1,024-point k-mesh for the density of states): 14 s on 16 vCPUs (AMD EPYC).", "Together these used 30 vCPU-minutes."]}}